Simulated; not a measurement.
{"formula": "ZnInGaO4", "space_group": "R3m", "property": "point defect", "of": {"defect": "Sr on In's site"}, "method": {"name": "HSE06 supercell at one k-point, with the atoms relaxed from where r²SCAN left them after a search in PBEsol, and corrected for its size, with r²SCAN's changes of energy in a larger supercell of 175 atoms", "program": "VASP 6.6.1, with our DFT code for the band gap and the permittivities, and pydefect 0.10.1 for the correction", "known_error": "Only two deep acceptors' levels were checked, which were 0.06 and 0.13 eV deeper than measured; it binds localised holes less deeply than our study in r²SCAN, by up to 2 eV in the widest gaps; those tests had no larger supercell and no relaxation in the hybrid. This method failed a later check on impurities of many sorts, though it would have passed without the cases in Ge. It missed 11 of 52 measured levels, and we allowed at most a fifth. With each missed one put at a band edge, it was off by 17% of the gap on average, and a guess of mid-gap by 24%. That leaves out 54 more, which it hadn't settled or hadn't been run for. Of the 33 in hosts other than Ge it missed 2, and was off by 9%, against that guess's 24%."}, "notes": ["Charges from +1 to −1 were calculated, in a supercell of 63 atoms whose images lie 9.9 Å apart. There, at one mean-value k-point, away from Γ, VASP relaxed 16 defect structures with PBEsol, and then, with r²SCAN, the best at each charge that the defect held. A relaxation stops, often at its first step in the second functional, once it is predicted to gain under 4 meV more in the first or 8 meV in the second, and that gain is counted. One that runs out of steps may have up to 50 meV left. The size correction (after Kumagai and Oba) uses a static permittivity of 9.4 to 13.0 by axis.", "Only the nearest neighbours are listed, so longer bonds may be left out.", "The remaining notes are on the crystal's structure and ground state.", "The gap of an oxide of Zn, Cd, In or tetravalent Sn in r²SCAN is often half the real one."], "caution": "Some of these results are doubtful; see the notes after them.", "values": {"host_band_gap_eV": 3.03, "stable_charges": [0, -1], "further_charges_may_be_stable": true, "transition_levels": [{"charges": "0/-1", "above_valence_band_eV": null, "below_conduction_band_eV": null}]}, "structure": {"cell": {"a": 3.311, "c": 25.764}, "sites": [["Zn", "3a", 0, 0, 0], ["In", "3a", 0, 0, 0.2157], ["Ga", "3a", 0, 0, 0.4316], ["O", "3a", 0, 0, 0.0977], ["O", "3a", 0, 0, 0.3553], ["O", "3a", 0, 0, 0.5074], ["O", "3a", 0, 0, 0.9235]], "relaxed_in": "r²SCAN", "starting_structure": "a calculated one from the Materials Project"}, "ground_state": {"method": "r²SCAN", "program": "our DFT code", "energy_above_hull_meV_per_atom": 22, "magnetic_order": "none"}, "notes_on_the_results": {"notes": ["VASP then relaxed the perfect cell and three of the defect's structures in HSE06, on the same lattice. The perfect cell's atoms moved by up to 0.02 Å, which gained 0.02 eV, and the defect's structures were given the same moves beforehand. The valence-band top is the perfect cell's highest level, moved by r²SCAN's step from its k-point to the true top. The gap of 3.03 eV is HSE06's by our DFT code on r²SCAN's structure, plus the 0.02 eV by which relaxing widened it at the cell's k-point.", "With r²SCAN, VASP also relaxed the states that are stable or nearly so in a larger supercell, of 175 atoms whose images lie 12.8 Å apart, and corrected them likewise. That changed their energies by −0.05 eV at 0 and −0.08 eV at −1. HSE06 wasn't run in that cell, and its energies at those charges are given the same changes.", "As the Fermi level rises through the gap, the defect's charge goes from 0 to −1. (0/−1) isn't settled: at a charge of 0, the study in r²SCAN, with self-interaction taken out, traps its hole, and the hybrid binds it less than that study does, and by under 0.6 eV if at all, starting from a structure from that study. It isn't known whether the defect can turn positive.", "Counting from the valence-band top, the study from r²SCAN's energies, in HSE06's gap of 3.01 eV on r²SCAN's structure, has (0/−1) at 0.70 eV. That study's energy at a charge of 0 isn't plain r²SCAN's, whose self-interaction tends to spread a carrier. The trapped hole's energy is taken from its orbital, as calculated in the same structure without that carrier.", "At a charge of −1, it has 7 O at 2.40 to 2.85 Å, where In had 7 O at 2.18 to 3.03 Å.", "At a charge of +1 it can rearrange, but the best such structure that was found misses being stable by 0.38 eV where it comes nearest: it has 7 O at 2.30 to 2.78 Å, where In had 6 O at 2.18 Å, and lies 0.7 Å off the site, and 2 O atoms have moved 0.9 to 1.0 Å off their sites, and two O have formed a bond of 1.48 Å.", "The defect's own relaxation in HSE06 gained 0.06 eV at +1 and 0.02 eV at −1. With self-interaction taken out, the study in r²SCAN traps a hole 0.70 eV from the valence-band top, at a charge of 0. Methods can differ by half an eV or more on such a carrier, even on one structure.", "These further numbers aren't settled. A state at a charge of 0 isn't counted, since a carrier is bound less than in r²SCAN with its self-interaction taken out. If it is counted, then by HSE06's own states, at +1, 0 and −1, (0/−1) lies 0.36 eV above the valence-band top. The energy of so spread a hole depends on the cell. At its one k-point, the perfect crystal's highest filled level lies 0.14 eV below the valence-band top, and the hole gains up to 0.18 eV by exchange with itself.", "No starting structure put a second hole into the first one's distortion, so a state with two may lie lower than any here, which would deepen its level or add one.", "HSE06 often makes so wide a gap too narrow, by a few tenths of an eV or, in the widest, by over 2 eV, so levels may lie further from one edge or both than is given, and one just inside the true gap may be missed.", "The functionals r²SCAN, HSE06 and DD-RSH-CAM agree that this defect can turn negative (an acceptor level), but not on whether it can also turn positive (a donor level): in r²SCAN and HSE06 it is stable at a charge of 0 and −1; in DD-RSH-CAM at +1, 0 and −1. A level counts here however deep it is, and needn't dope the crystal. Further charges may be stable in each. The one level that can be compared is (0/−1): r²SCAN and DD-RSH-CAM put it 23% and 37% of the way up their gaps, and differ by 14% of the gap. Levels that aren't settled in HSE06 are left out of this comparison, and the functionals may differ more on those. These results aren't independent: each hybrid starts from r²SCAN's structures and spins and tries no other charge, and r²SCAN takes HSE06's band edges.", "Across a series of dopants on In's site in this crystal, r²SCAN, HSE06 and DD-RSH-CAM only partly agree on the trend of the levels that all three give as values. Among 10 dopants, 23 pairs of those levels have the same charges and lie at least 5% of the gap apart in some functional, and all three put 18 of these pairs in the same order. That leaves out any level that one of them doesn't settle, on which they may agree less. On whether a dopant can turn positive, negative, both or neither anywhere in the gap, they agree for 10 of the 11 whose stable charges all three give."]}, "run_times": {"this_property": ["Our DFT code, r²SCAN single point (7 atoms, 121 k-points): 4 s on 4 vCPUs (AMD EPYC).", "Our DFT code, HSE06 single point with band energies (7 atoms, 121 k-points, bands at 3 k-points): 31 s on 16 vCPUs (AMD EPYC).", "Our DFT code, r²SCAN single point with band energies (7 atoms, 432 k-points, bands at 4 k-points): 5 s on 4 vCPUs (AMD EPYC).", "Our DFT code, r²SCAN DFPT Γ-point phonons, permittivity and Born charges with their ground state (7 atoms, 256 k-points, further k-points of its own for the field's response): 15 s on 16 vCPUs (AMD EPYC).", "pydefect, finite-size charge corrections, 24 runs: 1 to 5 s each on 4 vCPUs, summing to 62 s.", "Its runs, timed or not, include those on the perfect crystal, and the semilocal search for the defect's structures."]}}